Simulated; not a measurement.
{"formula": "Sr2MgPd4Al3", "space_group": "P-4m2", "property": "plasma frequency and Fermi velocity", "method": {"name": "r²SCAN", "program": "The DFT code and BoltzTraP2 26.3.1", "known_error": "In our tests on 28 metals, its plasma frequencies missed the measured ones by 13% in the median and were mostly too high, most of all in the magnets Fe and FeSn, at 1.7 and 2.6 times the measured."}, "notes": ["BoltzTraP2 interpolated the bands from 252 irreducible k-points. The sums over the Fermi surface are at 300 K, without spin–orbit coupling. The plasma frequency is Drude's, unscreened. All electrons are taken to have one mean free path λ, which isn't calculated. Correlations that make electrons heavier are left out."], "values": {"plasma_frequency_eV": 4.88, "rms_fermi_velocity_1e5_m_per_s": 6.58, "resistivity_times_mean_free_path_1e-16_ohm_m2": 14.2, "lowest_plasma_frequency_eV": 4.1, "highest_plasma_frequency_eV": 5.23, "resistivity_times_mean_free_path_along_best_axis_1e-16_ohm_m2": 11.9, "resistivity_times_mean_free_path_along_worst_axis_1e-16_ohm_m2": 22.6}, "structure": {"cell": {"a": 4.469, "c": 10.281}, "sites": [["Sr", "2g", 0, 0.5, 0.2599], ["Mg", "1a", 0, 0, 0], ["Pd", "1c", 0.5, 0.5, 0.5], ["Pd", "1d", 0, 0, 0.5], ["Pd", "2g", 0, 0.5, 0.8632], ["Al", "1b", 0.5, 0.5, 0], ["Al", "2g", 0, 0.5, 0.6138]], "relaxed_in": "r²SCAN", "starting_structure": "a calculated one from the Alexandria database"}, "ground_state": {"method": "r²SCAN", "program": "dft", "energy_above_hull_meV_per_atom": 11, "magnetic_order": "none"}, "notes_on_the_results": {"notes": ["The plasma frequency is 5.23 eV in the ab plane and 4.10 along c, with a root mean square of 4.88. On their own k-mesh, these sums have 0.43 states per eV and atom at the Fermi level.", "The resistivity times λ is 11.9 × 10⁻¹⁶ Ω m² in the ab plane and 22.6 along c, with a harmonic mean of 14.2."]}, "run_times": {"this_property": ["r²SCAN single point with band energies (10 atoms, 256 k-points, bands at 50 k-points): 30 s on 4 vCPUs (AMD EPYC).", "r²SCAN single point with band energies, 4 runs (10 atoms, 256 k-points): from 14 s (bands at 105 k-points) to 21 s (bands at 320 k-points) on 16 vCPUs (AMD EPYC), summing to 71 s.", "BoltzTraP2, band interpolation and Boltzmann transport, 3 runs (10 atoms, 9 bands): from 7 s (50 irreducible k-points) to 8 s (252 irreducible k-points) on 4 vCPUs (Intel Xeon), summing to 22 s.", "Together these used 22 vCPU-minutes."]}}